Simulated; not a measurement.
{"formula": "LaMgAl", "space_group": "P-62m", "property": "plasma frequency and Fermi velocity", "method": {"name": "r²SCAN", "program": "The DFT code and BoltzTraP2 26.3.1", "known_error": "In our tests on 28 metals, its plasma frequencies missed the measured ones by 13% in the median and were mostly too high, most of all in the magnets Fe and FeSn, at 1.7 and 2.6 times the measured."}, "notes": ["BoltzTraP2 interpolated the bands from 96 irreducible k-points. The sums over the Fermi surface are at 300 K, without spin–orbit coupling. The plasma frequency is Drude's, unscreened. All electrons are taken to have one mean free path λ, which isn't calculated. Correlations that make electrons heavier are left out."], "caution": "Some of these results are doubtful; see the notes after them.", "structure": {"cell": {"a": 7.674, "c": 4.742}, "sites": [["La", "3f", 0.429, 0, 0], ["Mg", "3g", 0.7607, 0, 0.5], ["Al", "1a", 0, 0, 0], ["Al", "2d", "1/3", "2/3", 0.5]], "relaxed_in": "r²SCAN", "starting_structure": "a calculated one from the Open Quantum Materials Database"}, "values": {"plasma_frequency_eV": 1.49, "rms_fermi_velocity_1e5_m_per_s": 3.11, "resistivity_times_mean_free_path_1e-16_ohm_m2": 74.4, "lowest_plasma_frequency_eV": 1.23, "highest_plasma_frequency_eV": 1.9, "resistivity_times_mean_free_path_along_best_axis_1e-16_ohm_m2": 47.6, "resistivity_times_mean_free_path_along_worst_axis_1e-16_ohm_m2": 104}, "ground_state": {"method": "r²SCAN", "program": "dft", "energy_above_hull_meV_per_atom": 8, "magnetic_order": "none"}, "notes_on_the_results": {"notes": ["The plasma frequency is 1.23 eV in the ab plane and 1.90 along c, with a root mean square of 1.49. On their own k-mesh, these sums have 0.23 states per eV and atom at the Fermi level.", "The resistivity times λ is 104 × 10⁻¹⁶ Ω m² in the ab plane and 47.6 along c, with a harmonic mean of 74.4.", "In this method it has few carriers, whose number rests on a slight overlap of the bands, so these figures are only rough.", "The remaining notes are on the crystal's structure and ground state.", "Learned potentials relaxed some other structures of this formula and put them higher, and DFT didn't calculate them, so one may still be lower."]}, "run_times": {"this_property": ["r²SCAN single point with band energies (9 atoms, 225 k-points, bands at 42 k-points): 35 s on 4 vCPUs (Intel Xeon).", "r²SCAN single point with band energies, 2 runs (9 atoms, 225 k-points): 12 s (bands at 96 k-points) and 35 s (bands at 320 k-points) on 16 vCPUs (Intel Xeon).", "BoltzTraP2, band interpolation and Boltzmann transport, 2 runs (9 atoms, 6 bands): 2 s (42 irreducible k-points) and 2 s (96 irreducible k-points) on 4 vCPUs (AMD EPYC).", "Together these used 15 vCPU-minutes."]}}